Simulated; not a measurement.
{"material": "Zr₃Ga₂ on SiGe(001)", "family": "metallic compounds on silicon and germanium", "design": {"semiconductor": "SiGe", "face": "(001)", "contact": "Zr3Ga2"}, "name": "Zr₃Ga₂ on SiGe(001)", "semiconductor": "SiGe", "semiconductor_face": "(001)", "contact": "Zr3Ga2", "contact_structure": "relaxed from COD 1522710", "contact_space_group": "P4/mbm", "spin": "none, so any magnetic order is left out", "terminating_element": null, "segregated_element": null, "method": "Periodic cells of alternating semiconductor and contact, each with two interfaces and its own orientation of the contact, which takes the strain. The learned potential PET-MAD chose each cell's endings and arrangement. Our DFT code then relaxed all but the semiconductor's middle in r²SCAN (PAW, 480 eV). A barrier joins r²SCAN's Fermi level to the bulk's HSE06 band edges through the electrostatic potential in that middle, with spin–orbit coupling in the valence edge. It and the interface energy are means of the cell's two interfaces. The interface energy is against the bulk semiconductor and the strained contact, whose strain energy is the learned potential's, at the chemical potentials given, which are in the middle of any range that is left free, and against the pure element for any added atoms. That with no reservoir has each cell at the potentials that favour it least, of those that the two crystals allow. A relaxation has settled once its forces are under 0.12 eV/Å and the next step promises under 0.03 eV, or once they are under 0.35 eV/Å and two steps have gained under 0.03 eV.", "check_against_measurements": {"summary": "This method failed its comparison with measurements on such contacts. Against published barriers of 12 compound contacts on Si and Ge, half of them sputtered nitrides and most with one reading, it was 0.30 eV off (root mean square). The difference between two contacts was 0.36 eV off, which is worse than the 0.26 eV of predicting none, and had the right sign in only 7 of 18 pairs that differ by 0.2 eV or more. Three of the nitrides, including the worst miss, had an amorphous layer at the interface, which the calculation lacks, but it fails without them too. SiGe and interface energies are unchecked. So these values are this method's, and aren't known to be a real contact's.", "properties": {}}, "notes": ["every interface is clean and at 0 K; the search lets the outer 3 to 4 Å of each crystal mix, which for a reactive metal can take up most or all of the contact, as that may be only 11 Å thick", "the search is short and can miss the lowest arrangement, and the barriers have no image lowering or band bending", "the k-mesh is shifted to leave out the zone's centre, so states at a band's very edge aren't sampled; a negative barrier means that the Fermi level lies in the band, and its size is rough", "VASP supplied the band edges' small steps from the k-mesh to the true extrema, and the spin–orbit shift", "SiGe is an ordered crystal, which stands for the alloy with equal parts"], "caution": "Some of these results are doubtful; see the notes after them.", "electron_barrier_eV": 0.39, "hole_barrier_eV": 0.64, "hse06_band_gap_eV": 1.03, "interface_energy_J_per_m2": -0.02, "interface_energy_with_no_reservoir_J_per_m2": 0.48, "values_are": "means over the cells", "cells_without_a_result": 0, "barrier_standard_error_eV": 0.09, "barrier_standard_error_is": "from the difference between a cell's two interfaces", "chemical_potentials_against_the_elements_eV": {"Si": 0.01, "Ge": 0.01, "Zr": -0.51, "Ga": -0.78}, "cells": [{"contact_face": "(100)", "contact_strains_percent": [7.0, 5.8], "area_angstrom2": 61.5, "formula": "Ga9Ge36Si37Zr22", "electron_barrier_eV": 0.39, "hole_barrier_eV": 0.65, "interface_energy_J_per_m2": -0.31, "rough_electron_barriers_at_the_semiconductors_upper_and_lower_faces_from_the_field_in_its_middle_eV": [0.24, 0.54], "k_mesh": [4, 4, 1], "largest_force_eV_per_angstrom": 0.105, "relaxation_settled": true, "thickest_mixed_layer_angstrom": 1.5, "contact_atoms": 31, "contact_atoms_over_3.6_angstrom_from_the_semiconductors": 11, "structure_from_the_learned_potential": {"lattice_angstrom": [[7.841, 0.0, 0.0], [0.0, 7.841, 0.0], [1.235, -1.981, 35.848]], "species": ["Ga", "Ga", "Zr", "Zr", "Si", "Si", "Zr", "Zr", "Zr", "Zr", "Si", "Si", "Ge", "Ge", "Ge", "Ge", "Si", "Si", "Si", "Si", "Ge", "Ge", "Ge", "Ge", "Si", "Si", "Si", "Si", "Ge", "Ge", "Ge", "Ge", "Si", "Si", "Si", "Si", "Ge", "Ge", "Ge", "Ge", "Si", "Si", "Si", "Si", "Ge", "Ge", "Ge", "Ge", "Si", "Si", "Si", "Si", "Ge", "Ge", "Ge", "Ge", "Si", "Si", "Si", "Si", "Ge", "Ge", "Ge", "Ge", "Si", "Si", "Si", "Si", "Ge", "Ge", "Ge", "Ge", "Si", "Si", "Si", "Si", "Ge", "Si", "Ge", "Ge", "Zr", "Zr", "Zr", "Zr", "Ge", "Ga", "Zr", "Zr", "Ga", "Ga", "Zr", "Zr", "Zr", "Zr", "Ga", "Ga", "Zr", "Zr", "Ga", "Ga", "Zr", "Zr", "Zr", "Zr"], "cartesian_positions_angstrom": [[2.374, 7.848, -15.067], [2.366, 3.927, -15.058], [7.229, 7.849, -14.288], [7.207, 3.932, -14.283], [4.381, 3.928, -13.5], [4.336, 7.85, -13.437], [2.135, 5.898, -12.914], [2.137, 1.961, -12.911], [5.898, 5.926, -12.168], [5.899, 1.93, -12.169], [0.274, 3.927, -11.785], [0.285, 7.847, -11.767], [3.748, 2.671, -10.526], [3.746, 5.188, -10.528], [0.161, 5.87, -10.274], [0.162, 1.981, -10.274], [5.782, 1.988, -9.173], [5.783, 5.854, -9.17], [2.075, 2.008, -8.897], [2.074, 5.839, -8.896], [5.839, 7.842, -7.755], [5.878, 3.92, -7.709], [2.015, 7.844, -7.59], [1.935, 3.922, -7.492], [3.952, 3.922, -6.235], [3.966, 0.001, -6.232], [-0.057, 3.922, -6.224], [-0.03, 0.001, -6.295], [3.921, 5.881, -4.852], [3.921, 1.96, -4.852], [0.0, 5.881, -4.852], [0.0, 1.96, -4.852], [5.881, 1.96, -3.465], [5.881, 5.881, -3.465], [1.96, 1.96, -3.465], [1.96, 5.881, -3.465], [5.881, 3.921, -2.079], [5.881, 0.0, -2.079], [1.96, 3.921, -2.079], [1.96, 0.0, -2.079], [0.0, 0.0, -0.693], [0.0, 3.921, -0.693], [3.921, 0.0, -0.693], [3.921, 3.921, -0.693], [0.0, 1.96, 0.693], [0.0, 5.881, 0.693], [3.921, 1.96, 0.693], [3.921, 5.881, 0.693], [1.96, 5.881, 2.079], [1.96, 1.96, 2.079], [5.881, 5.881, 2.079], [5.881, 1.96, 2.079], [1.96, 0.0, 3.465], [1.96, 3.921, 3.465], [5.881, 0.0, 3.465], [5.881, 3.921, 3.465], [3.921, 3.921, 4.852], [3.921, 0.0, 4.852], [7.841, 3.921, 4.852], [7.841, 0.0, 4.852], [3.894, 5.88, 6.251], [3.893, 1.959, 6.252], [7.87, 5.88, 6.231], [7.867, 1.959, 6.238], [5.897, 5.876, 7.572], [5.89, 1.955, 7.582], [1.945, 5.876, 7.698], [1.946, 1.956, 7.704], [5.9, 7.83, 8.936], [5.901, 3.92, 8.935], [1.909, 3.917, 9.098], [1.909, 7.832, 9.099], [3.99, 7.81, 10.386], [3.99, 3.942, 10.384], [7.722, 7.835, 10.515], [7.722, 3.907, 10.515], [4.336, 1.956, 11.712], [4.292, 5.874, 11.719], [7.756, 5.87, 11.974], [7.773, 1.948, 11.976], [2.062, 3.93, 12.416], [2.062, 7.81, 12.416], [5.912, 7.814, 13.257], [5.913, 3.931, 13.258], [3.426, 5.87, 13.97], [3.406, 1.948, 13.985], [0.581, 1.95, 14.6], [0.592, 5.872, 14.603], [5.567, 1.949, 15.421], [5.584, 5.868, 15.437], [3.211, 7.816, 15.924], [3.212, 3.92, 15.923], [7.134, 7.825, 16.828], [7.135, 3.908, 16.828], [1.622, 1.951, 17.262], [1.619, 5.871, 17.271], [4.569, 1.948, 18.101], [4.57, 5.87, 18.102], [7.486, 1.947, 18.93], [7.484, 5.868, 18.933], [2.029, 7.827, 19.405], [2.03, 3.905, 19.404], [5.9, 7.817, 20.37], [5.899, 3.916, 20.371]]}, "structure_relaxed_in_r2scan": {"lattice_angstrom": [[7.841, 0.0, 0.0], [0.0, 7.841, 0.0], [1.202, -1.975, 35.922]], "species": ["Ga", "Ga", "Zr", "Zr", "Si", "Si", "Zr", "Zr", "Zr", "Zr", "Si", "Si", "Ge", "Ge", "Ge", "Ge", "Si", "Si", "Si", "Si", "Ge", "Ge", "Ge", "Ge", "Si", "Si", "Si", "Si", "Ge", "Ge", "Ge", "Ge", "Si", "Si", "Si", "Si", "Ge", "Ge", "Ge", "Ge", "Si", "Si", "Si", "Si", "Ge", "Ge", "Ge", "Ge", "Si", "Si", "Si", "Si", "Ge", "Ge", "Ge", "Ge", "Si", "Si", "Si", "Si", "Ge", "Ge", "Ge", "Ge", "Si", "Si", "Si", "Si", "Ge", "Ge", "Ge", "Ge", "Si", "Si", "Si", "Si", "Ge", "Si", "Ge", "Ge", "Zr", "Zr", "Zr", "Zr", "Ge", "Ga", "Zr", "Zr", "Ga", "Ga", "Zr", "Zr", "Zr", "Zr", "Ga", "Ga", "Zr", "Zr", "Ga", "Ga", "Zr", "Zr", "Zr", "Zr"], "cartesian_positions_angstrom": [[2.376, 7.846, -15.11], [2.365, 3.925, -15.094], [7.202, 7.845, -14.316], [7.222, 3.927, -14.311], [4.444, 3.925, -13.588], [4.396, 7.846, -13.523], [2.191, 5.9, -12.926], [2.19, 1.951, -12.926], [5.923, 5.909, -12.19], [5.924, 1.942, -12.191], [0.287, 3.925, -11.825], [0.312, 7.845, -11.829], [3.74, 2.652, -10.503], [3.74, 5.197, -10.501], [0.132, 5.868, -10.285], [0.132, 1.981, -10.285], [5.744, 1.997, -9.147], [5.744, 5.847, -9.145], [2.054, 2.01, -8.895], [2.053, 5.836, -8.894], [5.827, 7.842, -7.75], [5.884, 3.921, -7.692], [2.009, 7.844, -7.593], [1.931, 3.922, -7.49], [3.949, 3.921, -6.231], [3.955, 0.0, -6.226], [-0.053, 3.921, -6.212], [-0.031, 0.001, -6.296], [3.921, 5.881, -4.852], [3.921, 1.96, -4.852], [0.0, 5.881, -4.852], [0.0, 1.96, -4.852], [5.881, 1.96, -3.465], [5.881, 5.881, -3.465], [1.96, 1.96, -3.465], [1.96, 5.881, -3.465], [5.881, 3.921, -2.079], [5.881, 0.0, -2.079], [1.96, 3.921, -2.079], [1.96, 0.0, -2.079], [0.0, 0.0, -0.693], [0.0, 3.921, -0.693], [3.921, 0.0, -0.693], [3.921, 3.921, -0.693], [0.0, 1.96, 0.693], [0.0, 5.881, 0.693], [3.921, 1.96, 0.693], [3.921, 5.881, 0.693], [1.96, 5.881, 2.079], [1.96, 1.96, 2.079], [5.881, 5.881, 2.079], [5.881, 1.96, 2.079], [1.96, 0.0, 3.465], [1.96, 3.921, 3.465], [5.881, 0.0, 3.465], [5.881, 3.921, 3.465], [3.921, 3.921, 4.852], [3.921, 0.0, 4.852], [7.841, 3.921, 4.852], [7.841, 0.0, 4.852], [3.905, 5.88, 6.245], [3.904, 1.96, 6.247], [7.875, 5.88, 6.232], [7.873, 1.96, 6.243], [5.903, 5.878, 7.568], [5.895, 1.957, 7.58], [1.96, 5.878, 7.686], [1.965, 1.958, 7.696], [5.918, 7.831, 8.937], [5.917, 3.924, 8.936], [1.922, 3.924, 9.09], [1.922, 7.832, 9.091], [4.005, 7.803, 10.358], [4.005, 3.952, 10.358], [7.74, 7.833, 10.486], [7.74, 3.917, 10.485], [4.269, 1.956, 11.725], [4.249, 5.876, 11.747], [7.726, 5.874, 11.967], [7.743, 1.954, 11.969], [2.057, 3.925, 12.446], [2.056, 7.822, 12.446], [5.87, 7.823, 13.308], [5.869, 3.923, 13.308], [3.388, 5.873, 13.995], [3.399, 1.953, 14.01], [0.578, 1.953, 14.594], [0.591, 5.874, 14.6], [5.543, 1.951, 15.454], [5.564, 5.872, 15.47], [3.218, 7.811, 15.955], [3.217, 3.933, 15.956], [7.114, 7.839, 16.874], [7.114, 3.904, 16.874], [1.593, 1.95, 17.239], [1.565, 5.871, 17.242], [4.562, 1.95, 18.146], [4.568, 5.872, 18.139], [7.523, 1.951, 18.966], [7.507, 5.872, 18.961], [2.015, 7.818, 19.378], [2.015, 3.925, 19.378], [5.944, 7.824, 20.372], [5.944, 3.918, 20.372]]}}, {"contact_face": "(001)", "contact_strains_percent": [7.0, 7.0], "area_angstrom2": 61.5, "formula": "Ga16Ge32Si32Zr32", "electron_barrier_eV": 0.43, "hole_barrier_eV": 0.6, "interface_energy_J_per_m2": 0.12, "rough_electron_barriers_at_the_semiconductors_upper_and_lower_faces_from_the_field_in_its_middle_eV": [0.64, 0.23], "depth_of_the_deepest_atom_whose_bonding_differs_from_the_bulks_angstrom": 5.4, "k_mesh": [4, 4, 1], "largest_force_eV_per_angstrom": 0.068, "relaxation_settled": true, "thickest_mixed_layer_angstrom": 2.5, "contact_atoms": 48, "contact_atoms_over_3.6_angstrom_from_the_semiconductors": 26, "structure_from_the_learned_potential": {"lattice_angstrom": [[7.841, 0.0, 0.0], [0.0, 7.841, 0.0], [-3.579, -0.905, 38.098]], "species": ["Zr", "Ga", "Ga", "Ga", "Ga", "Zr", "Zr", "Zr", "Zr", "Zr", "Ge", "Ge", "Ge", "Ge", "Si", "Si", "Si", "Si", "Zr", "Zr", "Ge", "Ge", "Ge", "Ge", "Si", "Si", "Si", "Si", "Ge", "Ge", "Ge", "Ge", "Si", "Si", "Si", "Si", "Ge", "Ge", "Ge", "Ge", "Si", "Si", "Si", "Si", "Ge", "Ge", "Ge", "Ge", "Si", "Si", "Si", "Si", "Ge", "Ge", "Ge", "Ge", "Si", "Si", "Si", "Si", "Ge", "Ge", "Ge", "Ge", "Si", "Si", "Si", "Si", "Zr", "Zr", "Ge", "Ge", "Ge", "Ge", "Si", "Si", "Si", "Si", "Zr", "Zr", "Zr", "Zr", "Zr", "Ga", "Ga", "Ga", "Ga", "Zr", "Zr", "Zr", "Zr", "Zr", "Ga", "Ga", "Ga", "Ga", "Zr", "Zr", "Zr", "Zr", "Zr", "Zr", "Ga", "Ga", "Ga", "Ga", "Zr", "Zr", "Zr", "Zr", "Zr", "Zr"], "cartesian_positions_angstrom": [[3.727, 5.685, -14.008], [6.72, 4.769, -14.163], [0.682, 6.585, -13.998], [4.536, 0.772, -13.982], [2.709, 2.573, -13.937], [7.613, 1.793, -13.909], [2.016, 0.124, -12.05], [1.634, 4.028, -11.912], [6.01, 7.584, -11.913], [5.8, 3.878, -11.769], [3.782, 5.858, -11.319], [3.941, 1.949, -11.499], [-0.098, 1.894, -11.116], [-0.006, 5.892, -10.81], [1.964, 1.96, -9.766], [5.941, 1.922, -9.411], [5.87, 5.856, -9.345], [1.901, 5.849, -9.315], [3.89, 7.885, -9.305], [3.872, 3.825, -9.289], [1.824, 0.028, -7.702], [5.999, 3.889, -7.661], [6.001, -0.007, -7.672], [1.847, 3.897, -7.637], [3.922, 3.923, -6.255], [3.912, -0.003, -6.274], [-0.001, 3.922, -6.218], [0.005, -0.0, -6.232], [3.921, 5.881, -4.852], [3.921, 1.96, -4.852], [0.0, 5.881, -4.852], [0.0, 1.96, -4.852], [5.881, 1.96, -3.465], [5.881, 5.881, -3.465], [1.96, 1.96, -3.465], [1.96, 5.881, -3.465], [5.881, 3.921, -2.079], [5.881, 0.0, -2.079], [1.96, 3.921, -2.079], [1.96, 0.0, -2.079], [0.0, 0.0, -0.693], [0.0, 3.921, -0.693], [3.921, 0.0, -0.693], [3.921, 3.921, -0.693], [0.0, 1.96, 0.693], [0.0, 5.881, 0.693], [3.921, 1.96, 0.693], [3.921, 5.881, 0.693], [1.96, 5.881, 2.079], [1.96, 1.96, 2.079], [5.881, 5.881, 2.079], [5.881, 1.96, 2.079], [1.96, 0.0, 3.465], [1.96, 3.921, 3.465], [5.881, 0.0, 3.465], [5.881, 3.921, 3.465], [3.921, 3.921, 4.852], [3.921, 0.0, 4.852], [7.841, 3.921, 4.852], [7.841, 0.0, 4.852], [3.92, 5.888, 6.23], [3.912, 1.924, 6.314], [7.854, 5.893, 6.209], [7.831, 1.919, 6.328], [5.897, 6.354, 7.511], [1.957, 6.348, 7.536], [5.868, 0.944, 7.558], [1.949, 0.943, 7.588], [3.814, 2.456, 9.136], [0.029, 2.476, 9.192], [5.959, 4.687, 9.361], [1.909, 4.655, 9.394], [1.834, 0.464, 9.97], [5.85, 0.734, 9.946], [3.906, 4.651, 10.862], [0.024, 4.601, 11.165], [3.849, 0.759, 11.411], [7.717, 0.661, 11.596], [5.89, 6.55, 11.767], [2.156, 6.383, 11.954], [5.65, 2.888, 11.962], [1.71, 2.501, 12.096], [0.057, 4.764, 13.924], [3.139, 3.862, 13.984], [7.129, 1.833, 13.991], [1.105, 0.029, 14.002], [4.93, 5.669, 14.18], [4.036, 0.807, 14.044], [2.527, 6.159, 15.642], [6.636, 7.339, 15.653], [5.45, 3.282, 15.643], [1.501, 2.258, 15.681], [4.979, 5.715, 17.268], [7.022, 1.801, 17.462], [1.075, -0.085, 17.464], [3.108, 3.833, 17.325], [4.038, 0.839, 17.288], [0.11, 4.768, 17.287], [2.699, 6.109, 19.063], [6.492, 7.228, 19.051], [5.377, 3.426, 19.064], [1.584, 2.314, 19.077], [4.978, 5.699, 20.805], [7.012, 1.793, 20.657], [1.059, -0.102, 20.656], [3.098, 3.826, 20.861], [4.038, 0.851, 20.854], [0.118, 4.766, 20.843], [2.637, 6.269, 22.481], [6.565, 7.313, 22.443], [5.535, 3.346, 22.494], [1.444, 2.182, 22.475]]}, "structure_relaxed_in_r2scan": {"lattice_angstrom": [[7.841, 0.0, 0.0], [0.0, 7.841, 0.0], [-3.48, -0.929, 38.007]], "species": ["Zr", "Ga", "Ga", "Ga", "Ga", "Zr", "Zr", "Zr", "Zr", "Zr", "Ge", "Ge", "Ge", "Ge", "Si", "Si", "Si", "Si", "Zr", "Zr", "Ge", "Ge", "Ge", "Ge", "Si", "Si", "Si", "Si", "Ge", "Ge", "Ge", "Ge", "Si", "Si", "Si", "Si", "Ge", "Ge", "Ge", "Ge", "Si", "Si", "Si", "Si", "Ge", "Ge", "Ge", "Ge", "Si", "Si", "Si", "Si", "Ge", "Ge", "Ge", "Ge", "Si", "Si", "Si", "Si", "Ge", "Ge", "Ge", "Ge", "Si", "Si", "Si", "Si", "Zr", "Zr", "Ge", "Ge", "Ge", "Ge", "Si", "Si", "Si", "Si", "Zr", "Zr", "Zr", "Zr", "Zr", "Ga", "Ga", "Ga", "Ga", "Zr", "Zr", "Zr", "Zr", "Zr", "Ga", "Ga", "Ga", "Ga", "Zr", "Zr", "Zr", "Zr", "Zr", "Zr", "Ga", "Ga", "Ga", "Ga", "Zr", "Zr", "Zr", "Zr", "Zr", "Zr"], "cartesian_positions_angstrom": [[3.616, 5.704, -13.969], [6.584, 4.78, -14.166], [0.597, 6.592, -13.935], [4.385, 0.7, -14.014], [2.595, 2.586, -13.962], [7.54, 1.823, -13.879], [1.986, 0.167, -12.044], [1.619, 4.059, -11.884], [5.941, 7.713, -11.915], [5.848, 3.96, -11.666], [3.792, 5.923, -11.291], [3.908, 2.021, -11.566], [-0.092, 1.935, -11.075], [-0.07, 5.947, -10.787], [1.994, 2.005, -9.741], [5.86, 1.924, -9.46], [5.883, 5.825, -9.212], [1.934, 5.86, -9.404], [3.898, 7.895, -9.308], [3.909, 3.866, -9.306], [1.875, 0.02, -7.689], [5.973, 3.865, -7.598], [6.015, 0.006, -7.671], [1.839, 3.911, -7.678], [3.895, 3.918, -6.258], [3.94, -0.001, -6.273], [0.009, 3.915, -6.204], [0.025, -0.002, -6.225], [3.921, 5.881, -4.852], [3.921, 1.96, -4.852], [0.0, 5.881, -4.852], [0.0, 1.96, -4.852], [5.881, 1.96, -3.465], [5.881, 5.881, -3.465], [1.96, 1.96, -3.465], [1.96, 5.881, -3.465], [5.881, 3.921, -2.079], [5.881, 0.0, -2.079], [1.96, 3.921, -2.079], [1.96, 0.0, -2.079], [0.0, 0.0, -0.693], [0.0, 3.921, -0.693], [3.921, 0.0, -0.693], [3.921, 3.921, -0.693], [0.0, 1.96, 0.693], [0.0, 5.881, 0.693], [3.921, 1.96, 0.693], [3.921, 5.881, 0.693], [1.96, 5.881, 2.079], [1.96, 1.96, 2.079], [5.881, 5.881, 2.079], [5.881, 1.96, 2.079], [1.96, 0.0, 3.465], [1.96, 3.921, 3.465], [5.881, 0.0, 3.465], [5.881, 3.921, 3.465], [3.921, 3.921, 4.852], [3.921, 0.0, 4.852], [7.841, 3.921, 4.852], [7.841, 0.0, 4.852], [3.919, 5.878, 6.227], [3.915, 1.935, 6.342], [7.851, 5.884, 6.206], [7.84, 1.909, 6.368], [5.896, 6.338, 7.511], [1.953, 6.326, 7.539], [5.856, 0.912, 7.582], [1.957, 0.902, 7.645], [3.822, 2.476, 9.15], [-0.019, 2.492, 9.205], [5.949, 4.717, 9.383], [1.89, 4.66, 9.408], [1.81, 0.522, 10.001], [5.864, 0.684, 9.952], [3.881, 4.679, 10.913], [-0.008, 4.625, 11.175], [3.846, 0.769, 11.384], [7.703, 0.683, 11.661], [5.887, 6.556, 11.833], [2.09, 6.423, 11.961], [5.653, 2.882, 11.96], [1.687, 2.524, 12.134], [0.072, 4.758, 13.931], [3.152, 3.867, 14.004], [7.136, 1.87, 14.017], [1.099, 0.012, 14.089], [4.957, 5.666, 14.239], [4.026, 0.814, 14.019], [2.545, 6.136, 15.684], [6.605, 7.356, 15.689], [5.419, 3.261, 15.682], [1.514, 2.288, 15.682], [4.972, 5.709, 17.31], [7.022, 1.808, 17.453], [1.066, -0.077, 17.422], [3.089, 3.827, 17.386], [4.028, 0.853, 17.319], [0.108, 4.775, 17.316], [2.662, 6.148, 19.032], [6.524, 7.256, 19.02], [5.397, 3.412, 19.046], [1.542, 2.269, 19.078], [4.967, 5.705, 20.701], [6.993, 1.78, 20.638], [1.041, -0.124, 20.648], [3.084, 3.832, 20.781], [4.038, 0.848, 20.78], [0.108, 4.759, 20.769], [2.693, 6.279, 22.427], [6.515, 7.276, 22.377], [5.519, 3.373, 22.43], [1.451, 2.18, 22.392]]}}, {"contact_face": "(101)", "contact_strains_percent": [7.0, -4.5], "area_angstrom2": 61.5, "formula": "Ga16Ge35Si36Zr29", "electron_barrier_eV": 0.35, "hole_barrier_eV": 0.68, "interface_energy_J_per_m2": 0.13, "k_mesh": [4, 4, 1], "largest_force_eV_per_angstrom": 0.06, "relaxation_settled": true, "thickest_mixed_layer_angstrom": 1.8, "contact_atoms": 45, "contact_atoms_over_3.6_angstrom_from_the_semiconductors": 24, "structure_from_the_learned_potential": {"lattice_angstrom": [[7.841, 0.0, 0.0], [0.0, 7.841, 0.0], [-3.754, -0.072, 38.662]], "species": ["Ga", "Zr", "Ga", "Zr", "Zr", "Ga", "Zr", "Ga", "Zr", "Si", "Si", "Zr", "Si", "Si", "Zr", "Zr", "Ge", "Ge", "Ge", "Ge", "Si", "Si", "Si", "Si", "Ge", "Ge", "Ge", "Ge", "Si", "Si", "Si", "Si", "Ge", "Ge", "Ge", "Ge", "Si", "Si", "Si", "Si", "Ge", "Ge", "Ge", "Ge", "Si", "Si", "Si", "Si", "Ge", "Ge", "Ge", "Ge", "Si", "Si", "Si", "Si", "Ge", "Ge", "Ge", "Ge", "Si", "Si", "Si", "Si", "Ge", "Ge", "Ge", "Ge", "Si", "Si", "Si", "Si", "Ge", "Ge", "Ge", "Ge", "Si", "Si", "Si", "Si", "Zr", "Ge", "Zr", "Ge", "Ge", "Zr", "Ga", "Zr", "Ga", "Zr", "Zr", "Ga", "Zr", "Ga", "Zr", "Zr", "Ga", "Zr", "Ga", "Zr", "Zr", "Ga", "Zr", "Ga", "Zr", "Zr", "Ga", "Zr", "Ga", "Zr", "Zr", "Ga", "Zr", "Ga", "Zr", "Zr"], "cartesian_positions_angstrom": [[3.432, 2.13, -15.877], [0.452, 1.375, -15.573], [5.273, 0.506, -14.937], [1.879, 4.155, -14.827], [5.881, 3.227, -14.568], [1.312, 6.868, -14.6], [4.296, 6.03, -13.518], [7.37, 5.274, -13.44], [2.71, 1.061, -13.227], [0.327, 2.703, -13.115], [3.852, 3.451, -12.96], [7.18, 0.148, -12.628], [1.799, 6.491, -12.292], [4.671, 7.839, -11.51], [6.074, 3.895, -11.262], [1.924, 4.056, -11.24], [0.062, 1.839, -10.567], [7.782, 6.084, -10.548], [3.887, 2.037, -10.524], [4.025, 5.86, -10.373], [5.912, 1.994, -9.089], [1.943, 2.001, -9.059], [1.92, 5.922, -9.056], [5.943, 5.765, -8.957], [5.904, 7.835, -7.704], [1.926, 3.953, -7.633], [1.987, 0.033, -7.659], [5.87, 3.854, -7.549], [3.884, 3.92, -6.23], [3.953, 0.004, -6.268], [-0.004, 3.914, -6.214], [0.008, 0.01, -6.27], [3.921, 5.881, -4.852], [3.921, 1.96, -4.852], [0.0, 5.881, -4.852], [0.0, 1.96, -4.852], [5.881, 1.96, -3.465], [5.881, 5.881, -3.465], [1.96, 1.96, -3.465], [1.96, 5.881, -3.465], [5.881, 3.921, -2.079], [5.881, 0.0, -2.079], [1.96, 3.921, -2.079], [1.96, 0.0, -2.079], [0.0, 0.0, -0.693], [0.0, 3.921, -0.693], [3.921, 0.0, -0.693], [3.921, 3.921, -0.693], [0.0, 1.96, 0.693], [0.0, 5.881, 0.693], [3.921, 1.96, 0.693], [3.921, 5.881, 0.693], [1.96, 5.881, 2.079], [1.96, 1.96, 2.079], [5.881, 5.881, 2.079], [5.881, 1.96, 2.079], [1.96, 0.0, 3.465], [1.96, 3.921, 3.465], [5.881, 0.0, 3.465], [5.881, 3.921, 3.465], [3.921, 3.921, 4.852], [3.921, 0.0, 4.852], [7.841, 3.921, 4.852], [7.841, 0.0, 4.852], [3.939, 5.869, 6.236], [3.95, 1.972, 6.242], [7.813, 5.862, 6.282], [7.833, 1.969, 6.221], [1.954, 2.021, 7.584], [1.984, 5.805, 7.618], [5.91, 1.951, 7.644], [5.839, 5.814, 7.706], [1.984, 0.015, 8.848], [5.861, 7.822, 9.033], [1.94, 3.862, 9.112], [5.736, 3.839, 9.127], [0.094, -0.067, 10.297], [3.824, 0.321, 10.328], [7.64, 4.062, 10.592], [3.865, 3.566, 10.706], [1.946, 5.734, 11.208], [0.836, 2.134, 11.655], [6.029, 1.606, 11.747], [4.193, 6.822, 12.264], [0.346, 7.566, 12.679], [3.152, 1.48, 12.808], [7.4, 4.977, 12.917], [4.528, 4.377, 13.207], [1.739, 3.799, 13.7], [5.919, 7.132, 14.209], [2.093, 6.418, 14.435], [5.482, 2.091, 14.487], [0.551, 1.448, 14.86], [3.606, 0.593, 15.482], [7.07, 4.165, 15.606], [3.251, 3.299, 16.01], [7.644, 6.882, 16.309], [4.553, 6.107, 16.788], [1.586, 5.263, 17.044], [5.966, 1.06, 17.164], [2.008, 0.155, 17.707], [5.497, 3.701, 17.884], [0.656, 2.918, 18.279], [3.643, 2.128, 18.697], [7.13, 5.673, 18.904], [3.203, 4.826, 19.304], [7.552, 0.54, 19.472], [4.571, 7.601, 19.901], [1.585, 6.801, 20.284], [5.97, 2.541, 20.476], [1.998, 1.625, 20.997], [5.506, 5.249, 21.156], [0.648, 4.408, 21.506], [3.67, 3.66, 21.858], [7.228, 7.209, 22.099], [3.056, 6.298, 22.608]]}, "structure_relaxed_in_r2scan": {"lattice_angstrom": [[7.841, 0.0, 0.0], [0.0, 7.841, 0.0], [-3.758, -0.026, 38.664]], "species": ["Ga", "Zr", "Ga", "Zr", "Zr", "Ga", "Zr", "Ga", "Zr", "Si", "Si", "Zr", "Si", "Si", "Zr", "Zr", "Ge", "Ge", "Ge", "Ge", "Si", "Si", "Si", "Si", "Ge", "Ge", "Ge", "Ge", "Si", "Si", "Si", "Si", "Ge", "Ge", "Ge", "Ge", "Si", "Si", "Si", "Si", "Ge", "Ge", "Ge", "Ge", "Si", "Si", "Si", "Si", "Ge", "Ge", "Ge", "Ge", "Si", "Si", "Si", "Si", "Ge", "Ge", "Ge", "Ge", "Si", "Si", "Si", "Si", "Ge", "Ge", "Ge", "Ge", "Si", "Si", "Si", "Si", "Ge", "Ge", "Ge", "Ge", "Si", "Si", "Si", "Si", "Zr", "Ge", "Zr", "Ge", "Ge", "Zr", "Ga", "Zr", "Ga", "Zr", "Zr", "Ga", "Zr", "Ga", "Zr", "Zr", "Ga", "Zr", "Ga", "Zr", "Zr", "Ga", "Zr", "Ga", "Zr", "Zr", "Ga", "Zr", "Ga", "Zr", "Zr", "Ga", "Zr", "Ga", "Zr", "Zr"], "cartesian_positions_angstrom": [[3.419, 2.052, -15.876], [0.41, 1.322, -15.49], [5.276, 0.445, -14.921], [1.881, 4.062, -14.824], [5.879, 3.187, -14.589], [1.317, 6.777, -14.682], [4.281, 5.958, -13.468], [7.319, 5.224, -13.465], [2.652, 1.021, -13.275], [0.28, 2.668, -13.064], [3.89, 3.36, -12.98], [7.239, 0.055, -12.601], [1.79, 6.444, -12.37], [4.701, 7.893, -11.581], [6.043, 3.905, -11.269], [1.962, 4.039, -11.32], [0.067, 1.814, -10.596], [7.842, 6.029, -10.522], [3.864, 2.045, -10.548], [4.014, 5.902, -10.428], [5.912, 2.038, -9.092], [1.947, 1.984, -9.056], [1.962, 5.912, -9.034], [5.928, 5.796, -8.976], [5.912, 7.857, -7.726], [1.945, 3.939, -7.635], [1.979, 0.026, -7.647], [5.861, 3.886, -7.555], [3.892, 3.918, -6.219], [3.959, 0.01, -6.275], [-0.002, 3.918, -6.223], [-0.0, 0.01, -6.267], [3.921, 5.881, -4.852], [3.921, 1.96, -4.852], [0.0, 5.881, -4.852], [0.0, 1.96, -4.852], [5.881, 1.96, -3.465], [5.881, 5.881, -3.465], [1.96, 1.96, -3.465], [1.96, 5.881, -3.465], [5.881, 3.921, -2.079], [5.881, 0.0, -2.079], [1.96, 3.921, -2.079], [1.96, 0.0, -2.079], [0.0, 0.0, -0.693], [0.0, 3.921, -0.693], [3.921, 0.0, -0.693], [3.921, 3.921, -0.693], [0.0, 1.96, 0.693], [0.0, 5.881, 0.693], [3.921, 1.96, 0.693], [3.921, 5.881, 0.693], [1.96, 5.881, 2.079], [1.96, 1.96, 2.079], [5.881, 5.881, 2.079], [5.881, 1.96, 2.079], [1.96, 0.0, 3.465], [1.96, 3.921, 3.465], [5.881, 0.0, 3.465], [5.881, 3.921, 3.465], [3.921, 3.921, 4.852], [3.921, 0.0, 4.852], [7.841, 3.921, 4.852], [7.841, 0.0, 4.852], [3.939, 5.876, 6.238], [3.946, 1.973, 6.241], [7.826, 5.872, 6.285], [7.823, 1.968, 6.213], [1.944, 2.015, 7.569], [1.996, 5.81, 7.632], [5.908, 1.961, 7.642], [5.847, 5.837, 7.699], [1.996, 0.029, 8.863], [5.851, 7.843, 9.061], [1.973, 3.843, 9.114], [5.767, 3.862, 9.115], [0.12, -0.078, 10.302], [3.793, 0.4, 10.386], [7.589, 3.969, 10.692], [3.941, 3.554, 10.69], [1.946, 5.616, 11.243], [0.88, 2.044, 11.704], [6.061, 1.57, 11.765], [4.126, 6.844, 12.284], [0.276, 7.464, 12.67], [3.195, 1.521, 12.886], [7.351, 4.915, 12.969], [4.469, 4.368, 13.194], [1.698, 3.777, 13.798], [5.882, 7.126, 14.195], [2.057, 6.413, 14.411], [5.499, 2.096, 14.523], [0.52, 1.406, 14.81], [3.587, 0.577, 15.512], [7.13, 4.112, 15.664], [3.265, 3.287, 16.047], [7.614, 6.851, 16.308], [4.575, 6.095, 16.803], [1.619, 5.272, 17.042], [5.976, 1.04, 17.186], [1.97, 0.159, 17.708], [5.512, 3.679, 17.906], [0.662, 2.94, 18.327], [3.633, 2.101, 18.701], [7.111, 5.683, 18.894], [3.237, 4.818, 19.316], [7.565, 0.557, 19.499], [4.571, 7.575, 19.881], [1.595, 6.792, 20.278], [5.933, 2.527, 20.501], [2.013, 1.622, 21.046], [5.526, 5.246, 21.192], [0.642, 4.393, 21.504], [3.674, 3.655, 21.858], [7.262, 7.214, 22.092], [3.042, 6.296, 22.599]]}}], "notes_on_the_results": {"notes": ["in all of its cells the two crystals have mixed, so the interface isn't abrupt: the barrier there is that of the mixed layer found, and not of the contact's own crystal and face, and the interface energy includes the heat of that reaction, as far as this thin cell and short search let it go", "the search could add or remove atoms at the chemical potentials given, as if from a reservoir, and the interface energy includes what that gained; had the two crystals been their only source, with pure elements left over, the same cells would give 0.48 J/m², or less if those elements reacted in turn"]}, "run_times": ["structure search with the learned potential PET-MAD, 3 runs (104 to 116 atoms): 485 to 795 s each on 16 vCPUs (AMD EPYC).", "r²SCAN relaxation in our DFT code, 3 runs (104 to 116 atoms): 67 to 164 s each on 16 vCPUs (AMD EPYC, Intel Xeon).", "r²SCAN single point in our DFT code (104 atoms): 326 s on 16 vCPUs (AMD EPYC).", "r²SCAN single point in our DFT code, 2 runs (112 to 116 atoms): 125 to 147 s each on 16 vCPUs (AMD EPYC)."]}